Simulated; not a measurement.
{"formula": "Th4CSe3", "space_group": "Cmmm", "property": "relaxed structure and formation energy", "method": {"name": "r²SCAN", "program": "our DFT code", "known_error": "On compounds other than oxides and halides in our tests, it missed measured formation enthalpies by 0.06 eV per atom and volumes by 1.6% on average. Its competing phases and elements may have used any of our builds. Put on one zero, their energies agreed within 0.13 meV per atom in nine of ten, but about one magnetic run in fifty ended in another state."}, "notes": ["A learned potential took the relaxation's first steps, and DFT finished it. No distortion of lower symmetry was looked for, except any that an order of spins or orbitals brings, so the crystal may be unstable against one.", "The values with spin–orbit coupling rest on a further run, with no atom moved. All the others leave it out. In our tests on ThN and ThTe, the coupling raised the formation energy by 0.01 eV per atom in our DFT code, but by 0.06 and 0.03 in VASP.", "The hull is built from a list of measured and predicted phases of these elements, in the same method. Most of those were relaxed by a learned potential and then loosely by DFT, which in a few left the potential's cell as it was.", "In our tests the cohesive energies of Th to Cm missed by up to 1 eV per atom.", "The states at the Fermi level are averaged over about 0.1 eV.", "A label such as Th1 counts that element's sites, in the structure's order.", "Our list of phases has no other structure of this formula, so none was compared.", "Thorium has no stable isotope, so this crystal is radioactive."], "structure": {"cell": {"a": 8.495, "b": 11.686, "c": 3.996}, "sites": [["Th", "4g", 0.2892, 0, 0], ["Th", "4j", 0, 0.2729, 0.5], ["C", "2c", 0.5, 0, 0.5], ["Se", "2d", 0, 0, 0.5], ["Se", "4e", 0.25, 0.25, 0]], "relaxed_in": "r²SCAN", "before_relaxation": {"source": "a calculated one from the Alexandria database", "space_group": "Cmmm", "cell": {"a": 8.46, "b": 11.679, "c": 4.008}, "sites": [["Th", "4g", 0.2876, 0, 0], ["Th", "4j", 0, 0.2717, 0.5], ["C", "2c", 0.5, 0, 0.5], ["Se", "2d", 0, 0, 0.5], ["Se", "4e", 0.25, 0.25, 0]]}}, "values": {"formation_energy_eV_per_atom": -1.451, "energy_above_hull_meV_per_atom": 47, "cohesive_energy_eV_per_atom": 6.32, "band_gap_eV": 0.0, "states_at_fermi_level_per_eV_per_atom": 0.66, "unenhanced_sommerfeld_coefficient_mJ_per_K2_per_mol_of_atoms": 1.56, "density_g_per_cm3": 9.86, "volume_Å3_per_atom": 24.79, "magnetic_order": "none", "formation_energy_with_spin_orbit_eV_per_atom": -1.44, "band_gap_with_spin_orbit_eV": 0.0, "states_at_fermi_level_with_spin_orbit_per_eV_per_atom": 0.65, "dimensions_of_bonding": 3, "is_polar": false, "nearest_neighbours_Å": {"Th–C": 2.65, "Th–Se": 2.93}, "neighbours": {"Th1": "2 C at 2.68 Å, 4 Se (2 at 2.94 and 2 at 3.17 Å) and 7 Th (1 at 3.58, 4 at 3.77 and 2 at 4.00 Å) [ThC₂Se₄ octahedron, angles 78 to 96°]", "Th2": "1 C at 2.65 Å, 5 Se (4 at 2.93 and 1 at 3.19 Å) and 6 Th (4 at 3.77 and 2 at 4.00 Å) [ThCSe₅ octahedron, angles 85 to 95°]", "C": "6 Th (2 at 2.65 and 4 at 2.68 Å)", "Se1": "6 Th (4 at 3.17 and 2 at 3.19 Å)", "Se2": "6 Th (4 at 2.93 and 2 at 2.94 Å)"}, "lowest_mixture_of_other_formulas": [{"formula": "Th2CSe", "space_group": "R-3m", "share_of_atoms": 0.5, "formation_energy_eV_per_atom": -1.269, "structure_is_from": "Alexandria"}, {"formula": "ThSe", "space_group": "P4/nmm", "share_of_atoms": 0.5, "formation_energy_eV_per_atom": -1.727, "structure_is_from": "our own calculations"}], "energy_above_that_mixture_meV_per_atom": 47}, "notes_on_the_results": {"notes": ["Through its 2 C and 4 Se, Th1 shares edges with 12 Th, and corners with 6 Th (Th–C/Se–Th 180°). Through its 1 C and 5 Se, Th2 shares edges with 12 Th, and corners with 6 Th (Th–C/Se–Th 180°).", "The formation energy is relative to fcc Th, graphite and trigonal Se.", "The relaxed crystal is itself among the listed phases, one from Alexandria.", "No lower state came from starting with parallel or opposed spins. The first, coarse run had moments, which died in the relaxation."]}, "run_times": {"relaxation_and_ground_state": ["The learned potential PET-MAD, first guess at the structure, which DFT may not use (8 atoms): 12 s on 4 vCPUs (Intel Xeon).", "Our DFT code, r²SCAN single point, 11 runs: from 7 s (8 atoms, 180 k-points, light settings) to 34 s (8 atoms, 150 k-points, spin-polarised, light settings) on 4 vCPUs (Intel Xeon), summing to 3.5 min.", "Our DFT code, r²SCAN single point, 2 runs (spin-polarised, light settings): 5 s (8 atoms, 150 k-points) and 9 s (16 atoms, 90 k-points) on 16 vCPUs (AMD EPYC).", "Our DFT code, r²SCAN relaxation (8 atoms, 225 k-points, spin-polarised, 5 steps): 4 s on one H100 GPU.", "Our DFT code, r²SCAN relaxation, 2 runs (8 atoms): 31 s (225 k-points, spin-polarised, 5 steps) and 80 s (432 k-points, 4 steps) on 4 vCPUs (Intel Xeon).", "Our DFT code, r²SCAN single point with band energies (8 atoms, 240 k-points, bands at 196 k-points): 37 s on 4 vCPUs (Intel Xeon 6975P-C).", "Our DFT code, r²SCAN single point with density of states (8 atoms, 96 k-points, 768-point k-mesh for the density of states): 17 s on 4 vCPUs (Intel Xeon 6975P-C).", "Our DFT code, r²SCAN+SOC single point with density of states (8 atoms, 96 k-points, 768-point k-mesh for the density of states): 86 s on 16 vCPUs (Intel Xeon).", "Together these used 52 vCPU-minutes and 4 s of an H100."]}}